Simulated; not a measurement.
{"formula": "La7RuBr12", "space_group": "R-3", "property": "effective masses", "method": {"name": "r²SCAN+rVV10 without spin–orbit coupling or phonons, as the bare bands' conductivity masses, averaged over each edge's carriers at 300 K", "program": "The DFT code and BoltzTraP2 26.3.1"}, "notes": ["A carrier's mass is the harmonic mean over directions.", "The distance to the next band is the least at one k-point, among the states within 0.1 eV of the edge.", "The moments are held in their order, which a real crystal may have lost at 300 K. Another order, even of nearly the same energy, can halve or double a heavy mass.", "Values are capped at 50 mₑ. A heavier mass is only rough, and the interpolation's noise can make it far too light.", "The remaining notes are on the crystal's structure and ground state.", "r²SCAN+rVV10 can choose the wrong magnetic order, or give one to a crystal that really has none."], "caution": "Some of these results are doubtful; see the notes after them.", "structure": {"cell": {"a": 15.354, "c": 10.181}, "sites": [["La", "3a", 0, 0, 0], ["La", "18f", 0.0418, 0.1634, 0.3346], ["Ru", "3b", 0, 0, 0.5], ["Br", "18f", 0.0273, 0.5883, 0.1611], ["Br", "18f", 0.0496, 0.191, 0.85]], "relaxed_in": "r²SCAN+rVV10", "starting_structure": "a calculated one from the Alexandria database"}, "values": {"electron_mass_mₑ": 8.6, "electron_masses_by_direction_mₑ": {"in the ab plane": 9.8, "along c": 7.0}, "electron_density_of_states_mass_mₑ": 10, "effective_density_of_conduction_states_at_300_K_per_cm3": 8.2e+20, "distance_to_the_next_conduction_band_of_its_spin_eV": 0.0, "hole_mass_mₑ": 9.7, "hole_masses_by_direction_mₑ": {"in the ab plane": "over 50", "along c": 3.4}, "hole_density_of_states_mass_mₑ": 8.2, "effective_density_of_valence_states_at_300_K_per_cm3": 5.9e+20, "distance_to_the_next_valence_band_of_its_spin_eV": 0.14}, "ground_state": {"method": "r²SCAN+rVV10", "program": "dft", "energy_above_hull_meV_per_atom": 28, "magnetic_order": "antiferromagnetic", "kind_of_order_is_decided_in_this_method": false}, "notes_on_the_results": {"notes": ["Holes: 110 mₑ in the ab plane and 3.43 along c, with a harmonic mean of 9.67. Their density-of-states mass, with all bands and valleys, is 8.23 mₑ. At the edge's own wavevector, the next band of its spin lies 0.37 eV lower. Among the states within 0.1 eV of the edge, that vertical distance falls to about 0.14 eV.", "The magnetic cell is twice as large as the crystal's primitive cell. That folds the bands, so the next band can be the same one, brought from another wavevector.", "The remaining notes are on the crystal's structure and ground state.", "In r²SCAN+rVV10, a gap as narrow as this crystal's is often half the real one, or less."], "on_the_method": {"known_error": "We have no test on magnets or on bands as narrow as its electrons' and holes', whose masses depend strongly on the functional, and whose real carriers often hop as small polarons."}}, "run_times": {"this_property": ["r²SCAN+rVV10 single point with band energies, 5 runs (40 atoms, 81 k-points, spin-polarised): from 73 s (bands at 10 k-points) to 18 min (bands at 320 k-points) on 16 vCPUs (Intel Xeon), summing to 45 min.", "BoltzTraP2, band interpolation and Boltzmann transport (40 atoms, 28 bands, 309 irreducible k-points): 6 s on 4 vCPUs (AMD EPYC).", "Together these used 12 vCPU-hours."]}}